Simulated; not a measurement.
{"formula": "C9H13CuIN9S3", "space_group": "P-1", "property": "electric field gradients and quadrupole couplings", "method": {"name": "r²SCAN+rVV10", "program": "dft", "known_error": "In our tests on 74 crystals, 83 quadrupole couplings of various elements lay typically 10% from the measured ones, and within 25% four times in five, though small ones can be far off."}, "notes": ["The gradients are for atoms at rest. Vzz is the tensor's principal value of largest size. A coupling is the size of eQVzz/h, for the isotope's tabulated quadrupole moment Q (Stone, IAEA, INDC(NDS)-0833, 2021). A site's number counts its element's sites in the structure's order.", "Spin–orbit coupling is left out, which can move the gradients at and beside I. In our tests it moved some heavy elements' by next to nothing, and Bi's in Bi₂Se₃ by over half.", "Our tests had no ²H, and no ¹⁴N in a molecule. Where water or a CH₃, NH₃ or NH₄ group turns, a measured coupling is an average, and can be far smaller.", "The remaining notes are on the crystal's structure and ground state.", "r²SCAN+rVV10 puts Cu's and Ag's filled d levels too high, so such a compound's gap is typically 0.6 to 1.1 eV too narrow, and can close."], "caution": "Some of these results are doubtful; see the notes after them.", "values": {"sites": {"Cu": {"Vzz_1e21_V_per_m2": 7.21, "asymmetry": 0.12, "Vzz_axis": "at 80° to its shortest bond (to N)", "isotope": "63Cu", "quadrupole_coupling_size_MHz": 38.3, "highest_NQR_line_MHz": 19.2}, "C1": {"Vzz_1e21_V_per_m2": -2.41, "asymmetry": 0.0}, "C2": {"Vzz_1e21_V_per_m2": -1.32, "asymmetry": 0.3}, "C3": {"Vzz_1e21_V_per_m2": 4.11, "asymmetry": 0.08}, "C4": {"Vzz_1e21_V_per_m2": 1.0, "asymmetry": 0.45}, "C5": {"Vzz_1e21_V_per_m2": 3.95, "asymmetry": 0.13}, "C6": {"Vzz_1e21_V_per_m2": 4.22, "asymmetry": 0.15}, "C7": {"Vzz_1e21_V_per_m2": -2.6, "asymmetry": 0.14}, "C8": {"Vzz_1e21_V_per_m2": 1.02, "asymmetry": 0.79}, "C9": {"Vzz_1e21_V_per_m2": -2.62, "asymmetry": 0.19}, "N1": {"Vzz_1e21_V_per_m2": -5.3, "asymmetry": 0.13, "isotope": "14N", "quadrupole_coupling_size_MHz": 2.62, "highest_NQR_line_MHz": 2.05}, "N2": {"Vzz_1e21_V_per_m2": -8.88, "asymmetry": 0.76, "isotope": "14N", "quadrupole_coupling_size_MHz": 4.39, "highest_NQR_line_MHz": 4.13}, "N3": {"Vzz_1e21_V_per_m2": 6.4, "asymmetry": 0.88, "isotope": "14N", "quadrupole_coupling_size_MHz": 3.16, "highest_NQR_line_MHz": 3.07}, "N4": {"Vzz_1e21_V_per_m2": -6.61, "asymmetry": 0.76, "isotope": "14N", "quadrupole_coupling_size_MHz": 3.27, "highest_NQR_line_MHz": 3.07}, "N5": {"Vzz_1e21_V_per_m2": -4.42, "asymmetry": 0.13, "isotope": "14N", "quadrupole_coupling_size_MHz": 2.18, "highest_NQR_line_MHz": 1.71}, "N6": {"Vzz_1e21_V_per_m2": -6.49, "asymmetry": 0.93, "isotope": "14N", "quadrupole_coupling_size_MHz": 3.21, "highest_NQR_line_MHz": 3.15}, "N7": {"Vzz_1e21_V_per_m2": -9.01, "asymmetry": 0.55, "isotope": "14N", "quadrupole_coupling_size_MHz": 4.45, "highest_NQR_line_MHz": 3.96}, "N8": {"Vzz_1e21_V_per_m2": -4.71, "asymmetry": 0.14, "isotope": "14N", "quadrupole_coupling_size_MHz": 2.33, "highest_NQR_line_MHz": 1.83}, "N9": {"Vzz_1e21_V_per_m2": -7.86, "asymmetry": 0.72, "isotope": "14N", "quadrupole_coupling_size_MHz": 3.89, "highest_NQR_line_MHz": 3.62}, "H1": {"Vzz_1e21_V_per_m2": 2.79, "asymmetry": 0.11, "isotope": "2H", "quadrupole_coupling_size_MHz": 0.193, "highest_NQR_line_MHz": 0.15}, "H2": {"Vzz_1e21_V_per_m2": 2.68, "asymmetry": 0.07, "isotope": "2H", "quadrupole_coupling_size_MHz": 0.185, "highest_NQR_line_MHz": 0.142}, "H3": {"Vzz_1e21_V_per_m2": 2.75, "asymmetry": 0.07, "isotope": "2H", "quadrupole_coupling_size_MHz": 0.19, "highest_NQR_line_MHz": 0.146}, "H4": {"Vzz_1e21_V_per_m2": 2.75, "asymmetry": 0.09, "isotope": "2H", "quadrupole_coupling_size_MHz": 0.19, "highest_NQR_line_MHz": 0.147}, "H5": {"Vzz_1e21_V_per_m2": 2.75, "asymmetry": 0.09, "isotope": "2H", "quadrupole_coupling_size_MHz": 0.19, "highest_NQR_line_MHz": 0.147}, "H6": {"Vzz_1e21_V_per_m2": 2.75, "asymmetry": 0.07, "isotope": "2H", "quadrupole_coupling_size_MHz": 0.19, "highest_NQR_line_MHz": 0.146}, "H7": {"Vzz_1e21_V_per_m2": 2.77, "asymmetry": 0.09, "isotope": "2H", "quadrupole_coupling_size_MHz": 0.191, "highest_NQR_line_MHz": 0.148}, "H8": {"Vzz_1e21_V_per_m2": 2.26, "asymmetry": 0.23, "isotope": "2H", "quadrupole_coupling_size_MHz": 0.156, "highest_NQR_line_MHz": 0.126}, "H9": {"Vzz_1e21_V_per_m2": 2.6, "asymmetry": 0.09, "isotope": "2H", "quadrupole_coupling_size_MHz": 0.179, "highest_NQR_line_MHz": 0.139}, "H10": {"Vzz_1e21_V_per_m2": 2.72, "asymmetry": 0.08, "isotope": "2H", "quadrupole_coupling_size_MHz": 0.188, "highest_NQR_line_MHz": 0.144}, "H11": {"Vzz_1e21_V_per_m2": 2.73, "asymmetry": 0.1, "isotope": "2H", "quadrupole_coupling_size_MHz": 0.188, "highest_NQR_line_MHz": 0.146}, "H12": {"Vzz_1e21_V_per_m2": 2.79, "asymmetry": 0.08, "isotope": "2H", "quadrupole_coupling_size_MHz": 0.193, "highest_NQR_line_MHz": 0.148}, "H13": {"Vzz_1e21_V_per_m2": 2.69, "asymmetry": 0.08, "isotope": "2H", "quadrupole_coupling_size_MHz": 0.186, "highest_NQR_line_MHz": 0.143}, "S1": {"Vzz_1e21_V_per_m2": 21.5, "asymmetry": 0.32, "isotope": "33S", "quadrupole_coupling_size_MHz": 36.1, "highest_NQR_line_MHz": 18.3}, "S2": {"Vzz_1e21_V_per_m2": -29.0, "asymmetry": 0.52, "isotope": "33S", "quadrupole_coupling_size_MHz": 48.6, "highest_NQR_line_MHz": 25.4}, "S3": {"Vzz_1e21_V_per_m2": -30.9, "asymmetry": 0.52, "isotope": "33S", "quadrupole_coupling_size_MHz": 51.8, "highest_NQR_line_MHz": 27.1}, "I": {"Vzz_1e21_V_per_m2": 13.1, "asymmetry": 0.58, "isotope": "127I", "quadrupole_coupling_size_MHz": 218, "highest_NQR_line_MHz": 61.8}}}, "structure": {"cell": {"a": 6.923, "b": 10.786, "c": 11.703, "alpha": 104.56, "beta": 92.56, "gamma": 98.91}, "sites": [["Cu", "2i", 0.1921, 0.0377, 0.0226], ["C", "2i", 0.0647, 0.7207, 0.5934], ["C", "2i", 0.1017, 0.8076, 0.7857], ["C", "2i", 0.1061, 0.4139, 0.282], ["C", "2i", 0.2332, 0.0231, 0.2762], ["C", "2i", 0.2577, 0.566, 0.0295], ["C", "2i", 0.2663, 0.0812, 0.4988], ["C", "2i", 0.4003, 0.2132, 0.3614], ["C", "2i", 0.4437, 0.771, 0.1681], ["C", "2i", 0.4749, 0.27, 0.0119], ["N", "2i", 0.0167, 0.6998, 0.6993], ["N", "2i", 0.1727, 0.8345, 0.607], ["N", "2i", 0.1936, 0.8876, 0.7264], ["N", "2i", 0.2913, 0.0804, 0.1925], ["N", "2i", 0.3007, 0.1054, 0.3844], ["N", "2i", 0.3666, 0.1588, 0.9523], ["N", "2i", 0.3961, 0.2008, 0.2467], ["N", "2i", 0.4054, 0.6826, 0.0602], ["N", "2i", 0.4178, 0.1326, 0.8382], ["H", "2i", 0.0112, 0.6529, 0.509], ["H", "2i", 0.0156, 0.4726, 0.2472], ["H", "2i", 0.1124, 0.0815, 0.5142], ["H", "2i", 0.1835, 0.4702, 0.3666], ["H", "2i", 0.1138, 0.5937, 1.0425], ["H", "2i", 0.2862, 0.504, 0.0868], ["H", "2i", 0.2144, 0.382, 0.2218], ["H", "2i", 0.2809, 0.9784, 0.7624], ["H", "2i", 0.265, 0.5161, -0.0632], ["H", "2i", 0.3034, -0.0126, 0.501], ["H", "2i", 0.3551, 0.1591, 0.5668], ["H", "2i", 0.4697, 0.298, 0.4297], ["H", "2i", 0.4751, 0.3139, 0.1059], ["S", "2i", 0.0829, 0.8311, 0.9338], ["S", "2i", 0.0923, 0.8701, 0.2524], ["S", "2i", 0.3119, 0.7621, 0.2896], ["I", "2i", 0.3538, 0.434, 0.6839]], "relaxed_in": "r²SCAN+rVV10", "starting_structure": "a measured one from the Crystallography Open Database"}, "ground_state": {"method": "r²SCAN+rVV10", "program": "dft", "energy_above_hull_meV_per_atom": 229, "magnetic_order": "none"}, "notes_on_the_results": {"notes": ["By Löwdin's projections, Cu's d orbitals hold 9.76 electrons, and dxy + dx²−y² − (dxz + dyz)/2 − dz² is −0.01, with z along the axis of Vzz. These counts move charge from anions to cations, so they compare only between sites with like neighbours, and to about 0.03 electron. A positive imbalance makes Vzz more positive, but uneven p orbitals, which aren't counted, often outweigh it.", "Where the asymmetry is near 1, Vzz's sign and axis say little.", "The remaining notes are on the crystal's structure and ground state.", "Its volume ends 6% smaller than in the measured structure from which it began. The calculation leaves out thermal and zero-point expansion."]}, "run_times": {"this_property": ["r²SCAN+rVV10 single point with electric field gradients (72 atoms, 60 k-points): 66 s on 16 vCPUs (AMD EPYC).", "r²SCAN+rVV10 single point (72 atoms, 60 k-points): 1.7 min on 16 vCPUs (AMD EPYC).", "Together these used 45 vCPU-minutes."]}}